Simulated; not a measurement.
{"formula": "Cs5Pt2At", "space_group": "I4/mcm", "property": "relaxed structure and formation energy", "method": {"name": "r²SCAN", "program": "our DFT code", "known_error": "On alloys and other crystals with few anions or none in our tests, it missed measured formation enthalpies by 0.05 eV per atom and volumes by 1.5% on average."}, "notes": ["A learned potential took the relaxation's first steps, and DFT finished it. No distortion of lower symmetry was looked for, except any that an order of spins or orbitals brings, so the crystal may be unstable against one.", "The values with spin–orbit coupling rest on a further run, with no atom moved. All the others leave it out. In our tests on six compounds, our DFT code and VASP differed by 0.01 eV per atom on average in the coupling's effect on the formation energy.", "The hull is built from a list of measured and predicted phases of these elements, in the same method. Most of those were relaxed by a learned potential and then loosely by DFT, which in a few left the potential's cell as it was.", "A label such as Cs1 counts that element's sites, in the structure's order.", "The formation energy is relative to bcc Cs, fcc Pt and solid At₂ (a calculated form, as the solid has never been made).", "Our list of phases has no other structure of this formula, so none was compared.", "Nearly all the compounds of At from which the hull is built are copies of like elements' compounds, so a missing competing phase is likelier than usual.", "Spin–orbit coupling, left out unless a result names it, is strong in At. In our r²SCAN tests it raised four astatides' formation energies by 0.2 eV per At atom, lowered KAtF₄'s by as much, and narrowed the astatides' gaps by up to 0.9 eV.", "Astatine has no stable isotope, so this crystal is radioactive.", "Its two gaps alone don't show whether spin–orbit coupling has inverted the bands.", "In an intermetallic compound, boride, carbide or silicide of a transition metal, the gap in r²SCAN can be too wide as well as too narrow.", "With spin–orbit coupling a gap in r²SCAN is usually too narrow, unless the bands are inverted, so it needn't be nearer the real one than the gap without."], "values": {"formation_energy_eV_per_atom": -0.48, "energy_above_hull_meV_per_atom": 30, "band_gap_eV": 1.28, "gap_is_direct": true, "least_direct_gap_eV": 1.28, "density_g_per_cm3": 5.63, "volume_Å3_per_atom": 46.61, "magnetic_order": "none", "formation_energy_with_spin_orbit_eV_per_atom": -0.403, "band_gap_with_spin_orbit_eV": 0.96, "least_direct_gap_with_spin_orbit_eV": 0.96, "dimensions_of_bonding": 3, "is_polar": false, "nearest_neighbours_Å": {"Cs–Pt": 3.32, "Cs–At": 4.13}, "neighbours": {"Cs1": "4 Pt at 3.60 Å, 2 At at 4.13 Å and 8 Cs at 4.14 Å", "Cs2": "3 Pt (1 at 3.32 and 2 at 3.51 Å), 4 Cs (1 at 4.00, 1 at 4.01 and 2 at 4.14 Å) and 2 At at 4.20 Å", "Pt": "8 Cs (2 at 3.32, 4 at 3.51 and 2 at 3.60 Å)", "At": "10 Cs (2 at 4.13 and 8 at 4.20 Å)"}, "lowest_mixture_of_other_formulas": [{"formula": "Cs2Pt3", "space_group": "C2/m", "share_of_atoms": 0.417, "formation_energy_eV_per_atom": -0.267, "structure_is_from": "Alexandria"}, {"formula": "Cs", "share_of_atoms": 0.333}, {"formula": "CsAt", "space_group": "Pm-3m", "share_of_atoms": 0.25, "formation_energy_eV_per_atom": -1.597, "structure_is_by_analogy": true}], "energy_above_that_mixture_meV_per_atom": 30}, "structure": {"cell": {"a": 9.498, "c": 16.531}, "sites": [["Cs", "4c", 0, 0, 0], ["Cs", "16l", 0.1488, 0.6488, 0.1213], ["Pt", "8h", 0.3459, 0.8459, 0], ["At", "4a", 0, 0, 0.25]], "relaxed_in": "r²SCAN", "before_relaxation": {"source": "a guess, made by putting other elements into another crystal's structure, with its cell estimated from like compounds, by learned potentials and a fit to DFT's volumes", "space_group": "I4/mcm", "cell": {"a": 9.261, "c": 17.581}, "sites": [["Cs", "4c", 0, 0, 0], ["Cs", "16l", 0.1524, 0.6524, 0.1181], ["Pt", "8h", 0.3458, 0.8458, 0], ["At", "4a", 0, 0, 0.25]]}}, "notes_on_the_results": {"notes": ["The relaxed crystal is itself among the listed phases, one built by analogy with a form of Cs₅Pt₂I.", "No moments survive from a start with parallel spins.", "The band gap is direct, at the zone-boundary point k = (0, 0, 1). The valence bands are as high at Γ, to within 0.01 eV. Here k is in the reciprocal axes of the conventional cell."]}, "run_times": {"relaxation_and_ground_state": ["The learned potential PET-MAD, first guess at the structure, which DFT may not use (16 atoms): 13 s on 4 vCPUs (Intel Xeon).", "Our DFT code, r²SCAN single point, 2 runs (16 atoms, 16 k-points): 20 s and 1.8 min (spin-polarised) on 4 vCPUs (Intel Xeon).", "Our DFT code, r²SCAN relaxation (16 atoms, 16 k-points, 16 steps): 5.8 min on 4 vCPUs (Intel Xeon).", "Our DFT code, r²SCAN relaxation (16 atoms, 75 k-points, 2 steps): 11 s on 16 vCPUs (AMD EPYC).", "Our DFT code, r²SCAN single point with band energies (16 atoms, 16 k-points, bands at 31 k-points): 9 s on 16 vCPUs (AMD EPYC).", "Our DFT code, r²SCAN single point with band energies (16 atoms, 16 k-points, bands at 13 k-points): 36 s on 4 vCPUs (Intel Xeon).", "Our DFT code, r²SCAN+SOC single point with band energies, 2 runs (16 atoms, 16 k-points): 64 s (bands at 10 k-points) and 5.5 min (with a search for the band edges over many further k-points) on 16 vCPUs (AMD EPYC).", "Together these used 2.4 vCPU-hours."]}}